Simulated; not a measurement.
{"formula": "CrPd2Pt8", "space_group": "C2/m", "property": "orbital make-up of the electronic states", "method": {"name": "r²SCAN, with Löwdin's projections of the states", "program": "our DFT code", "known_error": "In our tests on 61 crystals, our DFT code and VASP agreed within 0.05 eV on a centre and 1 point on a share nine times in ten, but another choice of orbitals often changes a share by 10 to 60% of itself, and typically moves a centre by 0.1 eV, or by 0.3 for an early metal's d and 0.7 for a metal's p."}, "notes": ["Our DFT code projects the states on free atoms' orbitals, made orthogonal by Löwdin's method, and our own script averages over energy, so counts and shares are approximate.", "A shell's centre is the mean energy of the middle 80% of its filled states, over all its element's atoms, and its marks are the means around their 10% and 90% points. Its count includes its share of the bonds, so a formally empty shell has one too.", "Energies are from the Fermi level, and states are counted down to −12 eV, or −17 for Cr 3d. A shell may have gaps between its marks, so its centre is a mean and needn't be a level. Weight in a distant band can pull a mark far out, and the centre too.", "Densities of states are of both spins, and are converged to about 5%, except beside narrow peaks and in dips. Those at the Fermi level are averaged over about 0.1 eV, so beside a steep edge they take in its tail.", "The rest of the states lies in shells that aren't named, such as most elements' outer s, or in no orbital, as between the atoms. Most metals' empty p shells aren't projected on, so their neighbours' counts and shares take in part of that weight.", "These states are calculated without spin–orbit coupling, which would split Pt 5d.", "The remaining notes are on the crystal's structure and ground state.", "r²SCAN puts the magnetic metals Cr, Fe and Co too low in energy beside many of their compounds, so one that has been made can seem unstable, most of all where that element is among its competing phases.", "r²SCAN can give a metal moments that are too large, or that the real one lacks, and can choose the wrong order."], "structure": {"cell": {"a": 14.177, "b": 3.893, "c": 6.222, "beta": 105.56}, "sites": [["Cr", "2a", 0, 0, 0], ["Pd", "4i", 0.2752, 0, 0.3671], ["Pt", "4i", 0.0892, 0, 0.4378], ["Pt", "4i", 0.1801, 0, 0.9107], ["Pt", "4i", 0.368, 0, 0.8277], ["Pt", "4i", 0.4541, 0, 0.2745]], "relaxed_in": "r²SCAN", "starting_structure": "a calculated one from the Alexandria database"}, "values": {"filled_shells": {"Cr 3d": {"electrons_per_atom": 4.8, "centre_eV": -2.26, "lower_mark_eV": -5.4, "upper_mark_eV": -0.4}, "Pd 4d": {"electrons_per_atom": 9.3, "centre_eV": -2.77, "lower_mark_eV": -5.4, "upper_mark_eV": -0.6}, "Pt 5d": {"electrons_per_atom": 8.9, "centre_eV": -3.45, "lower_mark_eV": -6.0, "upper_mark_eV": -0.8}}, "states_at_the_fermi_level_per_eV_per_atom": 1.32, "mean_states_per_eV_per_atom_in_ranges_from_the_fermi_level": {"−1.5 to 0 eV": 1.29, "−0.3 to 0 eV": 1.36, "0 to 0.3 eV": 1.15, "0 to 1.5 eV": 0.57}, "shares_at_the_fermi_level_percent": {"Pt 5d": 70, "Pd 4d": 16, "Cr 3d": 8, "the rest": 5}, "states_at_the_fermi_level_per_eV_per_atom_of_its_element": {"Cr 3d": 1.23, "Pd 4d": 1.18, "Pt 5d": 1.27}}, "ground_state": {"method": "r²SCAN", "program": "our DFT code", "energy_above_hull_meV_per_atom": 9, "magnetic_order": "antiferromagnetic"}, "notes_on_the_results": {"notes": ["Within 1.5 eV of the Fermi level the density of states, per eV and atom and averaged over about 0.1 eV, is highest (1.38) at −0.15 eV. Within 1.5 eV of the Fermi level it is lowest (0.32) at +1.10 eV."]}, "run_times": {"this_property": ["Our DFT code, r²SCAN single point with density of states (22 atoms, 10×10×10 k-mesh, 18×18×18 k-mesh for the density of states, spin-polarised): 35 min on 16 vCPUs (AMD EPYC)."]}}